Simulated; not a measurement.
{"formula": "ZrCoSn", "space_group": "P-62m", "property": "electric field gradients and quadrupole couplings", "method": {"name": "r²SCAN", "program": "dft", "known_error": "In our tests on 74 crystals, none a known magnet or with a U, 83 quadrupole couplings lay typically 10% from the measured ones, but small ones can be far off, and in four salts with nearly degenerate d orbitals Fe's Mössbauer splittings were mostly 1.6 to 3 times too large."}, "notes": ["The gradients are for atoms at rest. Vzz is the tensor's principal value of largest size. A coupling is the size of eQVzz/h, for the isotope's tabulated quadrupole moment Q (Stone, IAEA, INDC(NDS)-0833, 2021). A site's number counts its element's sites in the structure's order.", "Spin–orbit coupling is left out, which can move the gradients at and beside Sn. In our tests it moved some heavy elements' by next to nothing, and Bi's in Bi₂Se₃ by over half.", "The gradients are those of the magnetic state, whose order, uneven filling of the orbitals or slight distortion can give a site a gradient or an asymmetry that the structure's symmetry forbids. Where it makes a site's atoms differ, the largest is given. An NQR line leaves out the hyperfine field of that order, which would split it.", "The remaining notes are on the crystal's structure and ground state.", "r²SCAN puts the magnetic metals Cr, Fe and Co too low in energy beside many of their compounds, so one that has been made can seem unstable, most of all where that element is among its competing phases.", "r²SCAN can give a metal moments that are too large, or that the real one lacks, and can choose the wrong order."], "caution": "Some of these results are doubtful; see the notes after them.", "values": {"sites": {"Zr": {"Vzz_1e21_V_per_m2": 3.37, "asymmetry": 0.69, "isotope": "91Zr", "quadrupole_coupling_size_MHz": 14.3, "highest_NQR_line_MHz": 3.99}, "Co1": {"Vzz_1e21_V_per_m2": 1.97, "asymmetry": 0.0, "Vzz_axis": "along c", "isotope": "59Co", "quadrupole_coupling_size_MHz": 20.0, "highest_NQR_line_MHz": 4.29}, "Co2": {"Vzz_1e21_V_per_m2": 6.36, "asymmetry": 0.0, "Vzz_axis": "along c", "isotope": "59Co", "quadrupole_coupling_size_MHz": 64.6, "highest_NQR_line_MHz": 13.8}, "Sn": {"Vzz_1e21_V_per_m2": -4.45, "asymmetry": 0.1}}}, "structure": {"cell": {"a": 7.137, "c": 3.597}, "sites": [["Zr", "3f", 0.3944, 0, 0], ["Co", "1a", 0, 0, 0], ["Co", "2d", "1/3", "2/3", 0.5], ["Sn", "3g", 0.7359, 0, 0.5]], "relaxed_in": "r²SCAN", "starting_structure": "a measured one from the Crystallography Open Database"}, "ground_state": {"method": "r²SCAN", "program": "dft", "energy_above_hull_meV_per_atom": 20, "magnetic_order": "antiferromagnetic"}, "notes_on_the_results": {"notes": ["By Löwdin's projections, Co1's d orbitals hold 8.05 electrons, and dxy + dx²−y² − (dxz + dyz)/2 − dz² is −0.03, with z along the axis of Vzz; Co2's d orbitals hold 7.85 electrons, and dxy + dx²−y² − (dxz + dyz)/2 − dz² is +0.19, with z along the axis of Vzz. These counts move charge from anions to cations, so they compare only between sites with like neighbours, and to about 0.03 electron. A positive imbalance makes Vzz more positive, but uneven p orbitals, which aren't counted, often outweigh it.", "At Zr and Sn, a coarser mesh of k-points may change the gradient by up to a quarter, or by 0.04 × 10²¹ V/m² where it is small."]}, "run_times": {"this_property": ["r²SCAN single point with electric field gradients, 2 runs (9 atoms, spin-polarised): 58 s (1,458 k-points) and 2.3 min (3,312 k-points) on 16 vCPUs (AMD EPYC).", "r²SCAN single point (9 atoms, 686 k-points, spin-polarised): 38 s on 16 vCPUs (AMD EPYC).", "Together these used 63 vCPU-minutes."]}}